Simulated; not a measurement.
{"material": "amorphous SiO₂/largely crystalline HfO₂ with an oxide layer of Pb", "family": "dipole layers between amorphous silica and largely crystalline hafnia", "design": {"dopant": "Pb", "codopant": null, "share": 50}, "added_cations_1e14_per_cm2": {"Pb": 7.26}, "method": "Learned potentials made this structure. NEP89 quenched the two films, and PET-MAD relaxed them, and then, with every mass set to 25 u, melted the middle of the stack at 5000 K, held it at 3200 K for 4.5 ps, cooled it to 1400 K in 9 ps and then to 100 K, and relaxed it. r²SCAN at 500 eV (PAW, Γ point, dipole correction) then relaxed it for up to 12 steps, towards 0.12 eV/Å. Atoms tagged 0 stayed where the potentials put them, and those tagged 2 moved as one body. The undoped stacks' and crystalline oxides' values were calculated beforehand in the DFT code, with the same PAW files. A threshold shift is the vacuum step of a blank, which is the same stack with a layer of HfO₂, less this stack's.", "check_against_measurements": "This method missed its check: for six elements, differences between mean shifts were 0.32 V off, where 0.25 was allowed and predicting no change gives 0.44. That supports a large change's direction, and not its size. The other quantities are unchecked. No measured shift was compared for Pb.", "limits": "There is no silicon channel, gate metal or fixed charge, and the layer was put at the interface by hand. The potentials have no explicit long-range electrostatics. PET-MAD's energies favour large dipoles more than r²SCAN's do, so it probably exaggerates differences between layers. The slab's free faces can set its gap. The melt's height is fixed by an assumed volume for each oxide, which the added thickness mostly repeats.", "note": "This is one small glass. Its step scatters from glass to glass by 0.6 to 1.2 V, depending on the layer, so only the mean of many is a prediction. A state's shares are as the DFT code divides it among the atoms, and another division would give other shares.", "zero_of_the_shifts": "The blank only adds HfO₂ to HfO₂, which should shift nothing, yet its vacuum step lies 0.26 ± 0.05 V from that of the stack with no layer, for an unknown cause. So the zero of these shifts is unsure by about that much, and those from the blank were mostly more negative than the measured ones.", "threshold_shift_of_all_cells_V": {"mean": -0.876, "standard_error": 0.071, "cells": 128, "mean_from_the_stack_with_no_layer": -0.611}, "r2SCAN": {"vacuum_step_hafnia_less_silica_eV": -1.087, "slab_gap_eV": 3.282, "highest_filled_state_shares": {"Si": 0.0, "O": 0.87, "Hf": 0.04, "Pb": 0.09}, "lowest_empty_state_shares": {"Si": 0.01, "O": 0.41, "Hf": 0.4, "Pb": 0.19}, "threshold_shift_V": -0.318, "largest_force_left_eV_per_angstrom": 0.545, "dopants": {"Pb": {"effective_coordination_number": 3.92, "oxygen_bond_angstrom": 2.403, "share_of_its_oxygens_on_Si": 0.56, "share_of_its_oxygens_on_Hf": 0.52}}, "Si_O_Si_bridges": 39, "oxygens_on_one_Si": 18, "O_O_bonds": 0}, "structure_from_the_learned_potentials": {"cell_angstrom": [10.5, 10.5, 29.0], "elements": "Si O Si O O Si Si O Si O O O O Si O Si O O O O Si O Si O O Si Si Si O O O O Si O O Si O O O Si O O O Si O Si O O O O O O O Si Si O O O O O O O Si Si Si O Si O O Si O O O Hf O O O Hf Hf O Hf O O O O O O O O O O Hf O O O Hf O O O Hf O O O O O Hf O O O Hf O Hf O Hf Hf O Hf O O O O O Hf Hf O Hf Hf O O O Hf O Hf Hf O O Hf O O O Hf O Hf Hf O Pb O O O Pb Pb O O Pb Pb Pb Pb O Pb O", "tags": "0000110001101111111110100001111010101101010011010100110011100000000011001221112122121221222111111121221122212212212212111222111122122112212221111111111111111111", "positions_angstrom": [[4.75, 7.036, 8.35], [2.42, 5.132, 5.604], [0.911, 1.338, 5.869], [9.968, 1.146, 5.1], [5.892, 0.389, 11.936], [7.203, 5.56, 9.003], [4.015, 5.354, 5.982], [6.361, 6.863, 8.56], [9.177, 10.267, 5.533], [10.159, 7.528, 9.476], [7.242, 9.898, 14.103], [8.077, 5.046, 7.702], [9.863, 2.923, 11.569], [5.652, 1.268, 10.67], [6.118, 4.53, 9.642], [8.491, 0.407, 13.85], [3.432, 4.434, 9.78], [8.66, 0.662, 12.211], [6.916, 1.365, 9.584], [1.945, 8.844, 9.325], [2.035, 4.794, 9.042], [4.184, 5.686, 7.59], [2.974, 8.25, 10.566], [8.884, 2.545, 7.814], [4.571, 6.675, 5.193], [6.017, 2.934, 5.956], [1.333, 4.062, 6.197], [8.28, 0.798, 19.524], [2.239, 7.201, 11.531], [3.553, 3.832, 16.637], [4.679, 0.745, 9.35], [9.097, 10.41, 7.173], [0.368, 4.25, 11.515], [2.568, 8.235, 5.213], [4.991, 2.693, 11.077], [8.727, 3.839, 6.841], [0.712, 0.567, 11.787], [3.309, 9.635, 11.287], [7.56, 3.459, 5.752], [9.394, 6.878, 10.796], [10.188, 4.301, 6.204], [8.831, 8.204, 16.723], [1.618, 2.688, 5.363], [0.97, 7.788, 8.565], [1.787, 6.354, 8.625], [9.857, 1.307, 11.296], [4.386, 8.223, 7.289], [10.138, 5.71, 11.672], [6.209, 0.022, 7.208], [9.773, 0.924, 9.666], [0.701, 8.116, 7.031], [10.209, 9.089, 5.012], [0.85, 4.23, 9.966], [4.824, 4.275, 10.622], [6.171, 10.5, 5.578], [0.667, 1.459, 7.468], [8.127, 6.072, 10.2], [1.473, 5.782, 18.253], [4.19, 7.476, 9.786], [5.818, 1.536, 5.117], [7.659, 10.104, 5.003], [1.819, 3.884, 7.719], [4.148, 8.184, 5.667], [5.887, 1.155, 8.318], [1.2, 8.951, 5.726], [4.926, 4.071, 5.564], [9.696, 1.158, 8.059], [5.078, 9.391, 5.077], [1.546, 4.132, 12.579], [5.089, 3.353, 16.47], [1.77, 10.483, 5.738], [5.759, 2.565, 7.527], [5.881, 4.665, 15.772], [4.318, 2.488, 23.573], [0.318, 9.492, 21.985], [6.687, 4.214, 20.269], [8.772, 4.0, 16.696], [4.995, 9.323, 19.759], [6.984, 7.738, 22.47], [3.507, 2.21, 18.61], [4.321, 5.987, 23.572], [3.175, 0.739, 23.995], [1.358, 0.688, 20.084], [5.617, 7.737, 23.943], [1.345, 7.798, 20.404], [0.32, 5.99, 21.984], [5.568, 9.491, 21.986], [7.069, 6.051, 18.191], [0.365, 4.238, 23.939], [8.094, 2.488, 22.181], [8.097, 5.989, 22.179], [2.729, 4.163, 18.467], [9.48, 0.775, 20.59], [3.645, 9.892, 18.069], [4.403, 5.936, 17.985], [5.375, 6.017, 19.884], [8.68, 2.148, 18.724], [4.334, 0.62, 20.338], [8.424, 4.239, 23.992], [0.37, 6.035, 19.875], [5.566, 2.49, 21.986], [3.176, 7.739, 23.994], [1.421, 4.208, 20.381], [4.12, 7.616, 20.051], [0.315, 2.487, 21.982], [9.57, 2.487, 23.569], [3.174, 4.239, 23.997], [8.637, 9.917, 18.754], [5.616, 4.238, 23.942], [9.573, 9.488, 23.573], [6.794, 0.854, 20.13], [9.569, 5.987, 23.57], [0.368, 0.74, 23.942], [5.685, 6.44, 16.638], [1.733, 4.239, 22.469], [2.846, 9.49, 22.182], [2.14, 0.752, 18.224], [5.569, 5.988, 21.985], [9.474, 7.542, 19.64], [0.8, 0.786, 16.645], [4.118, 4.308, 19.977], [8.427, 0.74, 23.997], [4.32, 9.489, 23.571], [6.983, 0.739, 22.471], [8.35, 1.842, 14.597], [0.027, 9.361, 19.956], [7.904, 7.984, 18.443], [9.825, 10.189, 14.435], [2.844, 2.49, 22.184], [2.847, 5.988, 22.183], [5.085, 2.412, 19.886], [5.616, 0.74, 23.944], [1.733, 0.738, 22.467], [7.852, 4.052, 18.357], [5.005, 7.748, 15.413], [8.095, 9.489, 22.189], [1.735, 7.739, 22.468], [6.71, 7.779, 20.293], [8.426, 7.736, 23.996], [0.367, 7.74, 23.941], [6.982, 4.239, 22.468], [9.465, 4.473, 19.596], [10.39, 9.447, 16.266], [10.492, 2.672, 19.906], [5.94, 3.079, 17.912], [5.472, 9.902, 15.951], [9.03, 8.1, 11.792], [4.786, 5.134, 11.961], [5.311, 2.16, 15.413], [10.364, 2.828, 15.687], [6.551, 3.036, 13.796], [6.042, 8.642, 17.915], [0.898, 9.303, 18.164], [6.67, 8.782, 12.24], [2.303, 0.78, 10.15], [2.99, 5.739, 13.156], [2.58, 7.775, 17.305], [1.222, 8.379, 15.449], [0.65, 8.892, 12.87], [1.092, 2.798, 18.259]]}, "structure_after_r2SCAN": {"cell_angstrom": [10.5, 10.5, 29.0], "elements": "Si O Si O O Si Si O Si O O O O Si O Si O O O O Si O Si O O Si Si Si O O O O Si O O Si O O O Si O O O Si O Si O O O O O O O Si Si O O O O O O O Si Si Si O Si O O Si O O O Hf O O O Hf Hf O Hf O O O O O O O O O O Hf O O O Hf O O O Hf O O O O O Hf O O O Hf O Hf O Hf Hf O Hf O O O O O Hf Hf O Hf Hf O O O Hf O Hf Hf O O Hf O O O Hf O Hf Hf O Pb O O O Pb Pb O O Pb Pb Pb Pb O Pb O", "tags": "0000110001101111111110100001111010101101010011010100110011100000000011001221112122121221222111111121221122212212212212111222111122122112212221111111111111111111", "positions_angstrom": [[4.75, 7.036, 8.35], [2.42, 5.132, 5.604], [0.911, 1.338, 5.869], [9.968, 1.146, 5.1], [5.781, 0.231, 11.855], [7.195, 5.547, 8.996], [4.015, 5.354, 5.982], [6.361, 6.863, 8.56], [9.177, 10.267, 5.533], [10.146, 7.544, 9.456], [7.222, 10.242, 14.078], [8.077, 5.046, 7.702], [9.801, 3.065, 11.484], [5.65, 1.228, 10.675], [6.132, 4.497, 9.622], [8.486, 0.684, 13.694], [3.469, 4.404, 9.765], [8.554, 0.877, 12.062], [6.913, 1.337, 9.587], [1.943, 8.855, 9.299], [2.078, 4.804, 9.033], [4.184, 5.686, 7.59], [2.956, 8.252, 10.547], [8.884, 2.545, 7.814], [4.571, 6.675, 5.193], [6.017, 2.934, 5.956], [1.333, 4.062, 6.197], [8.263, 1.33, 18.936], [2.249, 7.157, 11.466], [3.569, 4.278, 16.13], [4.669, 0.75, 9.334], [9.097, 10.41, 7.173], [0.353, 4.345, 11.51], [2.568, 8.235, 5.213], [5.01, 2.655, 11.083], [8.727, 3.839, 6.841], [0.688, 0.758, 11.755], [3.192, 9.638, 11.307], [7.56, 3.459, 5.752], [9.347, 6.929, 10.773], [10.188, 4.301, 6.204], [9.074, 8.507, 16.372], [1.618, 2.688, 5.363], [0.97, 7.788, 8.565], [1.806, 6.362, 8.615], [9.825, 1.446, 11.229], [4.386, 8.223, 7.289], [10.13, 5.803, 11.674], [6.209, 0.022, 7.208], [9.77, 0.942, 9.647], [0.701, 8.116, 7.031], [10.209, 9.089, 5.012], [0.908, 4.287, 9.996], [4.86, 4.23, 10.626], [6.171, 10.5, 5.578], [0.667, 1.459, 7.468], [8.126, 6.051, 10.189], [1.462, 6.315, 17.754], [4.204, 7.524, 9.779], [5.818, 1.536, 5.117], [7.659, 10.104, 5.003], [1.819, 3.884, 7.719], [4.148, 8.184, 5.667], [5.887, 1.155, 8.318], [1.2, 8.951, 5.726], [4.926, 4.071, 5.564], [9.696, 1.158, 8.059], [5.078, 9.391, 5.077], [1.442, 4.179, 12.667], [5.15, 3.943, 15.982], [1.77, 10.483, 5.738], [5.759, 2.565, 7.527], [5.88, 5.326, 15.392], [4.316, 3.037, 23.062], [0.316, 10.041, 21.474], [6.689, 4.758, 19.762], [8.593, 4.477, 15.999], [5.027, 9.942, 19.284], [6.982, 8.287, 21.96], [3.498, 2.784, 18.185], [4.318, 6.536, 23.061], [3.173, 1.288, 23.484], [1.326, 1.287, 19.608], [5.615, 8.286, 23.432], [1.335, 8.331, 19.889], [0.318, 6.539, 21.474], [5.566, 10.04, 21.476], [7.041, 6.582, 17.692], [0.363, 4.787, 23.429], [8.092, 3.037, 21.671], [8.094, 6.537, 21.669], [2.767, 4.722, 17.957], [9.416, 1.306, 20.058], [3.746, 10.504, 17.647], [4.351, 6.427, 17.509], [5.382, 6.561, 19.37], [8.675, 2.702, 18.183], [4.329, 1.191, 19.922], [8.422, 4.787, 23.482], [0.335, 6.564, 19.368], [5.563, 3.038, 21.475], [3.174, 8.288, 23.483], [1.394, 4.741, 19.859], [4.152, 8.208, 19.505], [0.313, 3.036, 21.471], [9.567, 3.036, 23.058], [3.171, 4.788, 23.487], [8.624, 10.451, 18.163], [5.613, 4.786, 23.431], [9.57, 10.036, 23.062], [6.764, 1.355, 19.518], [9.567, 6.536, 23.059], [0.366, 1.288, 23.431], [5.592, 7.151, 16.167], [1.731, 4.787, 21.958], [2.844, 10.038, 21.672], [2.195, 1.291, 17.769], [5.566, 6.537, 21.474], [9.444, 8.093, 19.212], [1.011, 1.221, 16.072], [4.104, 4.874, 19.513], [8.424, 1.289, 23.486], [4.318, 10.038, 23.061], [6.981, 1.287, 21.96], [8.606, 2.093, 14.476], [-0.013, 9.9, 19.481], [7.911, 8.482, 17.935], [9.814, 10.326, 14.088], [2.841, 3.038, 21.673], [2.845, 6.536, 21.672], [5.092, 2.982, 19.41], [5.614, 1.289, 23.433], [1.73, 1.287, 21.957], [7.818, 4.604, 17.752], [5.027, 8.249, 14.684], [8.093, 10.038, 21.678], [1.732, 8.287, 21.958], [6.709, 8.369, 19.767], [8.424, 8.284, 23.486], [0.365, 8.289, 23.43], [6.98, 4.787, 21.958], [9.466, 5.021, 18.966], [10.526, 9.828, 15.876], [10.492, 3.199, 19.38], [5.929, 3.656, 17.463], [5.199, 10.498, 15.151], [8.927, 8.152, 11.726], [4.813, 5.145, 11.927], [5.61, 2.807, 14.952], [10.567, 3.217, 15.278], [7.311, 3.916, 13.924], [6.055, 9.073, 17.231], [0.971, 9.888, 17.773], [6.553, 8.695, 12.404], [2.286, 0.811, 10.106], [3.031, 5.762, 13.124], [2.659, 8.304, 17.087], [1.357, 8.736, 15.099], [0.641, 8.97, 12.652], [1.09, 3.313, 17.724]]}, "run_times": ["melt and quench of 2 cells with the learned potential PET-MAD, 64 runs (160 atoms): 1,930 to 5,071 s each on 4 vCPUs (AMD EPYC, Intel Xeon).", "r²SCAN relaxation, 128 runs (160 atoms): 90 to 915 s each on 16 vCPUs (AMD EPYC, Intel Xeon).", "HSE06 single point, 4 runs (160 atoms): 415 to 471 s each on 16 vCPUs (AMD EPYC)."]}